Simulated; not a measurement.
{"formula": "Hf2V4Ge3C3", "space_group": "C2/c", "property": "plasma frequency and Fermi velocity", "method": {"name": "r²SCAN", "program": "The DFT code and BoltzTraP2 26.3.1", "known_error": "In our tests on 28 metals, its plasma frequencies missed the measured ones by 13% in the median and were mostly too high, most of all in the magnets Fe and FeSn, at 1.7 and 2.6 times the measured."}, "notes": ["BoltzTraP2 interpolated the bands from 1357 irreducible k-points. The sums over the Fermi surface are at 300 K, without spin–orbit coupling. The plasma frequency is Drude's, unscreened. All electrons are taken to have one mean free path λ, which isn't calculated. Correlations that make electrons heavier are left out."], "structure": {"cell": {"a": 9.245, "b": 5.349, "c": 12.975, "beta": 104.03}, "sites": [["Hf", "8f", 0.0452, 0.0811, 0.8942], ["V", "8f", 0.1118, 0.4132, 0.0813], ["V", "8f", 0.2237, 0.4199, 0.4185], ["Ge", "4e", 0, 0.5161, 0.25], ["Ge", "8f", 0.2005, 0.1158, 0.2515], ["C", "4c", 0.25, 0.25, 0], ["C", "8f", 0.0853, 0.2557, 0.4997]], "relaxed_in": "r²SCAN", "starting_structure": "a calculated one from the Open Quantum Materials Database"}, "values": {"plasma_frequency_eV": 2.9, "rms_fermi_velocity_1e5_m_per_s": 2.66, "resistivity_times_mean_free_path_1e-16_ohm_m2": 17.4, "lowest_plasma_frequency_eV": 1.76, "highest_plasma_frequency_eV": 3.37, "resistivity_times_mean_free_path_along_best_axis_1e-16_ohm_m2": 13.5, "resistivity_times_mean_free_path_along_worst_axis_1e-16_ohm_m2": 36.1}, "ground_state": {"method": "r²SCAN", "program": "dft", "energy_above_hull_meV_per_atom": 33, "magnetic_order": "none"}, "notes_on_the_results": {"notes": ["The plasma frequency is 3.37 eV along b, 3.28 at 3° from a and 1.76 at 3° from the normal to the ab plane, with a root mean square of 2.90. On their own k-mesh, these sums have 0.59 states per eV and atom at the Fermi level.", "The resistivity times λ is 13.5 × 10⁻¹⁶ Ω m² along b, 14.2 at 2° from a and 36.1 at 2° from the normal to the ab plane, with a harmonic mean of 17.4."]}, "run_times": {"this_property": ["r²SCAN single point with band energies, 8 runs (24 atoms, 160 k-points): from 15 s (bands at 72 k-points) to 3.4 min (bands at 679 k-points) on 16 vCPUs, summing to 15 min.", "BoltzTraP2, band interpolation and Boltzmann transport, 4 runs (24 atoms, 12 bands): from 3 s (72 irreducible k-points) to 8 s (1,357 irreducible k-points) on 4 vCPUs (Intel Xeon), summing to 18 s.", "Together these used 4.1 vCPU-hours."]}}